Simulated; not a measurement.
{"property": "core-level binding energies and their shifts (XPS)", "surface": "β-Si₃N₄(0001) with 6.0 NH₂ and 6.0 NH per nm²", "species": "What this step leaves on the surface.", "step": "Co-reactant's ligand exchange, on β-Si₃N₄(0001) with 6.0 NH₂ and 6.0 NH per nm²: first BCl₃ binds at N–H and loses Cl as HCl; and in this step N₂H₄ replaces the grafted group's Cl with NHNH₂, releasing HCl", "equation": "N–BCl₂* + N₂H₄ → N–BCl(NHNH₂)* + HCl", "notation": "A star marks what is bound to the surface. The atoms before a grafted atom count the surface's hydrogens that its ligands have taken, and it may be bonded to more.", "molecules": ["BCl₃, boron trichloride", "N₂H₄, hydrazine", "HCl, hydrogen chloride"], "structure_from": "r²SCAN+rVV10 in our DFT code relaxed it, after a search with a learned potential. In that functional the step's energy is -0.30 eV, where a negative one is downhill. That doesn't show that the step occurs, and the product may have lower forms.", "series": ["Core levels after a step on several surfaces: first BCl₃ binds at X–H and loses Cl as HCl; and in this step N₂H₄ replaces the grafted group's Cl with NHNH₂, releasing HCl, changing the surface", "Core levels after a step on β-Si₃N₄(0001) with 6.0 NH₂ and 6.0 NH per nm²: first MCl₃ binds at N–H and loses Cl as HCl; and in this step N₂H₄ replaces the grafted group's Cl with NHNH₂, releasing HCl, changing the central atom M", "Core levels after a step on β-Si₃N₄(0001) with 6.0 NH₂ and 6.0 NH per nm²: first BCl₃ binds at N–H and loses Cl as HCl; and in this step HY replaces the grafted group's Cl with Y, releasing HCl, changing the molecule HY"], "slab": "The slab was cut from the bulk crystal, with five atomic planes. Its lowest layers are held at the bulk's places, and their cut bonds are capped with H. Its top was annealed with the learned potential PET-MAD-S 1.6, and r²SCAN+rVV10 then chose among several forms. Here its cell has 45 Si, 71 N, 47 H, B and Cl in all, on 1.50 nm², which makes 0.67 of the added species per nm². The crystal's own narrow channels run straight through the slab, to its held back.", "definition": "A binding energy is the energy that takes one electron out of that atom's core shell, with the other electrons relaxed and the nuclei held, as in the main line of an X-ray photoelectron spectrum (XPS). It counts from the clean face's vacuum level, with the substrate's own lines held where they are on the clean face, as spectra are aligned in practice. A measured spectrum counts from the sample's Fermi level, and so lies several eV lower, so it's the distances between the lines here, the substrate's included, that compare with one. A shift is this line less the other, so that a positive one is a higher binding energy. Its initial-state part is the change in the depth of the shell's Kohn–Sham level without a hole, and its final-state part is the rest, which is negative where the hole is better screened. Satellites, multiplets and vibrations are left out.", "method": "Plane-wave PAW DFT in VASP 6.6.1, in r²SCAN, HSE06 and PBEsol, all on that one structure, with a cutoff of 450 eV, real-space projectors, Gaussian smearing of 0.05 eV, the Γ point, and the Coulomb kernel cut off across the vacuum. The PAW files are Si_GW, N_GW, H, B and Cl_GW. Each energy is the difference of two self-consistent total energies, with and without the hole (ΔSCF). The hole is spherical and has no spin, and the rest of the core is frozen. The runs have no spin. The electron leaves the slab. Our own classical correction turns the thin slab, with a hole in every cell, into a thick solid with one hole. It treats the hole as a charge in a layered dielectric (after Komsa and Pasquarello, Phys. Rev. Lett. 110, 095505, 2013), whose permittivity is the slab's own answer to a field in r²SCAN. With a hole the bands' fillings are held, with few or no empty bands, so VASP's warnings of too few bands and of their order are expected. The energy is minimised until a step gains under 3 meV, or for at most 16 steps (twice, if those still gain over 30), in PBEsol from the ground state's orbitals, and then in each other functional from the last one's. That aims at the state which grows out of the ground state, though where the hole pulls an empty level down, electrons can drift into it. Charges are Bader's, from critic2, and count the hole's own. They're only a rough guide to a shift, since a hole makes its atom's basin swell, and the border between two atoms of one element moves easily. So a species' gain of Bader electrons overstates what the hole draws from the slab, most of all where its atom is bonded to the surface. A bond here is a distance within about 0.4 Å of the sum of two covalent radii.", "scale": "The calculation gives only differences, so each functional is made to match one measured line of each element, which no shift depends on: B 1s at 199.98 eV in BCl3 gas (as given by Beach, 1985); Cl 2p3/2 at 207.39 eV in HCl gas (as given by Beach, 1985); N 1s at 405.52 eV in NH3 gas (as given by Jana and Herbert, 2023); Si 2p3/2 at 107.1 eV in SiH4 gas (our estimate from the 107.3 eV that Ozaki et al., 2016 give for Si 2p, which we take for the doublet's centre).", "known_errors": "Our lab check was on OH, water and small molecules on oxides, half of them on TiO₂. r²SCAN missed 14 measured shifts between two lines of one element in one sample by 0.30 eV on average, or 11% of their mean size (HSE06 by 0.31 eV and PBEsol by 0.29 eV), and by 1.1 at most, and had the right sign in 14 of the 14 of 0.2 eV or more. It missed 4 distances between lines of unlike elements by 0.34 eV on average, or 0.16% (HSE06 by 0.26 eV and PBEsol by 0.53 eV), and by 0.5 at most. That met our own marks. It had no case like this one, with such a species on this sort of substrate, so these values' errors may be larger. On the molecules by which we chose the PAW files, r²SCAN's shifts differed on average from those of all-electron PySCF, whose whole core relaxes, by 0.10 eV for B (3%; 5 molecules; 0.12 eV in the final-state part alone), 0.09 eV for Cl (3%; 7 molecules; 0.03 eV in the final-state part alone), 0.04 eV for N (1%; 8 molecules; 0.02 eV in the final-state part alone) and 0.18 eV for Si (7%; 6 molecules; 0.11 eV in the final-state part alone). In tests on a few insulators and semiconductors, a line moved by 0.03 eV on average and 0.16 at most with the holes twice as far apart, at the same coverage (21 holes, in PBEsol); by 0.03 eV on average and 0.10 at most with a thicker slab (9 holes, in PBEsol); by 0.01 eV on average and 0.08 at most with a finer k-mesh (15 holes, in PBEsol); by 0.03 eV on average and 0.13 at most with a cutoff of 600 eV and exact projectors (9 holes, in r²SCAN). Between our thin slabs of one compound, the distance of the substrate's own lines from each other varies by up to about 0.4 eV (0.7 in SrTiO₃). No shift of a surface species from a free molecule was checked against measurements, and such a one also has the error of the face's vacuum level. The lines are for this coverage, and include the field of the species in the other cells. In three PBEsol tests outside metals, a quarter of the coverage moved a line by 0.14 to 0.37 eV, or 14 to 27% of the species' change to the vacuum level. A line also depends on its structure: bonds 0.02 Å shorter moved one molecule's Hf 4f by 0.22 eV.", "substrate": {"about": "Its own lines are of a hole on one atom near the clean slab's middle, which is only 4 Å under its outermost atoms, moved by their initial-state shifts to the mean of that element's atoms there.", "binding_energy_eV": {"Si 2p3/2": {"r²SCAN": 104.67, "HSE06": 104.68, "PBEsol": 104.55}, "N 1s": {"r²SCAN": 400.42, "HSE06": 400.44, "PBEsol": 400.55}}, "standard_deviation_of_those_atoms'_levels_in_r²SCAN_eV": {"Si": 0.05, "N": 0.1}, "electronic_permittivity_in_the_slab's_middle_in_r²SCAN": 4.1, "change_of_the_vacuum_level_from_the_clean_face's_in_r²SCAN_eV": 0.63}, "lines": [{"line": "B 1s", "atom": "B1", "which_is": "B in BClH3N2, bonded to N and Cl, and to N of the surface", "atoms_like_it_with_itself": 1, "bond_lengths_ang": {"N": [1.41], "Cl": [1.81], "surface N": [1.41]}, "height_over_the_clean_face's_outermost_heavy_atom_ang": 1.4, "binding_energy_eV": {"r²SCAN": 195.16, "HSE06": 195.09, "PBEsol": 195.19}, "shifts": [{"from": "free BCl3's B bonded to 3 Cl", "eV": {"r²SCAN": -4.82, "HSE06": -4.89, "PBEsol": -4.79}, "initial-state_part_in_r²SCAN_eV": -3.8, "final-state_part_in_r²SCAN_eV": -1.02}], "in_r²SCAN": {"bader_charge_without_and_with_the_hole_e": [2.17, 1.27], "species'_gain_of_bader_electrons_with_the_hole": 0.71, "correction_for_the_hole's_images_already_included_eV": 2.29}}, {"line": "Cl 2p3/2", "atom": "Cl2", "which_is": "Cl in BClH3N2, bonded to B", "atoms_like_it_with_itself": 1, "bond_lengths_ang": {"B": [1.81]}, "hydrogen_bonds": ["accepted from N, 2.53 Å from the H"], "height_over_the_clean_face's_outermost_heavy_atom_ang": 2.1, "binding_energy_eV": {"r²SCAN": 203.87, "HSE06": 203.88, "PBEsol": 203.87}, "shifts": [{"from": "free BCl3's Cl bonded to B", "eV": {"r²SCAN": -3.0, "HSE06": -3.02, "PBEsol": -3.0}, "initial-state_part_in_r²SCAN_eV": -1.87, "final-state_part_in_r²SCAN_eV": -1.13}], "in_r²SCAN": {"bader_charge_without_and_with_the_hole_e": [-0.75, 0.02], "species'_gain_of_bader_electrons_with_the_hole": 0.17, "correction_for_the_hole's_images_already_included_eV": 2.37}}, {"line": "N 1s", "atom": "N3", "which_is": "N in BClH3N2, bonded to 2 H and N", "atoms_like_it_with_itself": 1, "bond_lengths_ang": {"H": [1.02, 1.02], "N": [1.42]}, "hydrogen_bonds": ["donated to N, 2.31 Å from the H"], "height_over_the_clean_face's_outermost_heavy_atom_ang": 2.0, "binding_energy_eV": {"r²SCAN": 403.51, "HSE06": 403.55, "PBEsol": 403.47}, "shifts": [{"from": "the substrate's own line", "eV": {"r²SCAN": 3.09, "HSE06": 3.12, "PBEsol": 2.92}, "initial-state_part_in_r²SCAN_eV": 1.72, "final-state_part_in_r²SCAN_eV": 1.37}, {"from": "free N2H4's N bonded to 2 H and N", "eV": {"r²SCAN": -2.45, "HSE06": -2.44, "PBEsol": -2.53}, "initial-state_part_in_r²SCAN_eV": -0.79, "final-state_part_in_r²SCAN_eV": -1.66}], "in_r²SCAN": {"bader_charge_without_and_with_the_hole_e": [-0.79, -0.94], "species'_gain_of_bader_electrons_with_the_hole": 0.16, "correction_for_the_hole's_images_already_included_eV": 2.34}}, {"line": "N 1s", "atom": "N4", "which_is": "N in BClH3N2, bonded to H, B and N", "atoms_like_it_with_itself": 1, "bond_lengths_ang": {"H": [1.01], "B": [1.41], "N": [1.42]}, "height_over_the_clean_face's_outermost_heavy_atom_ang": 2.3, "binding_energy_eV": {"r²SCAN": 403.44, "HSE06": 403.46, "PBEsol": 403.48}, "shifts": [{"from": "the substrate's own line", "eV": {"r²SCAN": 3.02, "HSE06": 3.02, "PBEsol": 2.93}, "initial-state_part_in_r²SCAN_eV": 1.94, "final-state_part_in_r²SCAN_eV": 1.08}, {"from": "free N2H4's N bonded to 2 H and N", "eV": {"r²SCAN": -2.52, "HSE06": -2.54, "PBEsol": -2.52}, "initial-state_part_in_r²SCAN_eV": -0.57, "final-state_part_in_r²SCAN_eV": -1.95}], "in_r²SCAN": {"bader_charge_without_and_with_the_hole_e": [-1.22, -1.11], "species'_gain_of_bader_electrons_with_the_hole": 0.18, "correction_for_the_hole's_images_already_included_eV": 2.38}}, {"line": "N 1s", "atom": "N5", "which_is": "surface N bonded to H and Si, and to B of the species", "atoms_like_it_with_itself": 1, "bond_lengths_ang": {"H": [1.02], "Si": [1.73], "species B": [1.41]}, "hydrogen_bonds": ["donated to N, 1.92 Å from the H"], "height_over_the_clean_face's_outermost_heavy_atom_ang": 0.0, "binding_energy_eV": {"r²SCAN": 401.57, "HSE06": 401.59, "PBEsol": 401.62}, "shifts": [{"from": "the substrate's own line", "eV": {"r²SCAN": 1.15, "HSE06": 1.15, "PBEsol": 1.07}, "initial-state_part_in_r²SCAN_eV": 0.63, "final-state_part_in_r²SCAN_eV": 0.52}], "in_r²SCAN": {"bader_charge_without_and_with_the_hole_e": [-2.0, -1.58], "correction_for_the_hole's_images_already_included_eV": 2.14}}], "agreement_of_the_functionals": {"shifts_whose_sign_they_agree_on": 7, "shifts_whose_sign_they_disagree_on": 0, "their_mean_span": "0.09 eV, or 3% of the shifts' mean size"}, "clean_face's_top_atoms'_binding_energies_in_r²SCAN_eV": ["N bonded to 2 H and Si, 0.0 Å deep: 402.16", "N bonded to H and 2 Si, 1.5 Å deep: 400.95", "N bonded to 3 Si, 1.2 Å deep: 400.59", "N bonded to 3 Si, 2.9 Å deep: 400.64"], "structure": {"about": "In Å, with z along the outward normal. The atoms with lines are numbered, and the rest of the species and the slab's nearest atoms follow.", "cell_ang": [[13.158, 0.0, 0.0], [-6.579, 11.395, 0.0], [0.0, 0.0, 22.0]], "atoms": ["B1 0.00 0.00 0.00", "Cl2 -0.06 1.65 0.76", "N3 0.38 -2.40 0.59", "N4 0.23 -1.03 0.92", "N5 -0.16 -0.22 -1.38", "H 0.31 -0.87 1.91", "H 1.17 -2.51 -0.03", "H -0.45 -2.72 0.07", "H -0.23 -1.21 -1.61", "Si -0.61 0.70 -2.78", "H 1.82 -4.58 -0.52", "H 0.86 -2.73 -2.25", "N -1.88 -3.89 -1.31", "N 2.22 -4.21 -1.38", "H 2.09 0.30 -2.16", "H -1.86 -4.66 -0.66", "H -1.54 3.22 -0.55", "H 1.70 3.08 -0.55", "H -2.73 -3.36 -1.28", "N 0.06 2.28 -2.64", "H 3.21 -4.03 -1.26", "N -2.30 0.91 -2.87", "N 0.07 -2.62 -2.88", "N -0.19 -0.15 -4.24", "Si -0.98 -3.97 -2.78", "H -2.65 1.58 -2.19", "N 2.43 0.93 -2.87", "H -3.39 -0.20 -1.23", "Si 0.54 -1.72 -4.26", "N -1.99 3.56 -1.39", "H 3.95 -2.23 -2.19", "N 2.20 3.39 -1.37"]}, "run_times": ["the ground state of a slab in VASP, in PBEsol and then r²SCAN and then HSE06, with its answer to a field (165 atoms): 1,629 s on 16 vCPUs (AMD EPYC).", "a core hole of a slab in VASP, in PBEsol and then r²SCAN and then HSE06, 5 runs (165 atoms): 875 to 1,238 s each on 16 vCPUs (AMD EPYC, Intel Xeon)."]}